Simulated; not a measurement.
{"formula": "HgCd2Se3", "space_group": "Cc", "property": "point defect", "of": {"defect": "In on Cd's site", "site": ["Cd", "4a", 0.4986, 0.083, 0.5007]}, "method": {"name": "HSE06 supercell at one k-point, with the atoms held where r²SCAN+rVV10 left them after a search in PBEsol, and corrected for its size", "program": "VASP 6.6.1, with our DFT code for the band gap and the permittivities, and pydefect 0.10.1 for the correction", "known_error": "Twenty donors' levels were 0.13 eV from measured ones on average, but the eight deeper than 0.1 eV were 0.3 off and the worst 1.2."}, "notes": ["Only the nearest neighbours are listed, so longer bonds may be left out.", "A shallow level's depth isn't the hybrid's own, since the model takes its mass and permittivity from the study in r²SCAN.", "The remaining notes are on the crystal's structure and ground state.", "With spin–orbit coupling a gap in r²SCAN+rVV10 is usually too narrow, so it needn't be nearer the real one than the gap without."], "caution": "Some of these results are doubtful; see the notes after them.", "values": {"host_band_gap_eV": 0.94, "stable_charges": [1, 0], "transition_levels": [{"charges": "+1/0", "above_valence_band_eV": 0.94, "below_conduction_band_eV": 0.0, "kind": "shallow donor"}]}, "structure": {"cell": {"a": 7.488, "b": 12.97, "c": 7.495, "beta": 109.52}, "sites": [["Hg", "4a", 0, 0.0839, 0], ["Cd", "4a", 0.0005, 0.25, 0.5007], ["Cd", "4a", 0.4986, 0.083, 0.5007], ["Se", "4a", 0.3732, 0.4159, 0.1234], ["Se", "4a", 0.3744, 0.2486, 0.627], ["Se", "4a", 0.3773, 0.0836, 0.127]], "relaxed_in": "r²SCAN+rVV10", "starting_structure": "a calculated one from the Alexandria database"}, "ground_state": {"method": "r²SCAN+rVV10", "program": "our DFT code", "energy_above_hull_meV_per_atom": 12, "magnetic_order": "none"}, "notes_on_the_results": {"notes": ["Charges from +1 to −1 were calculated, in a supercell of 48 atoms whose images lie 11.4 Å apart. There, at one mean-value k-point, away from Γ, VASP relaxed nine defect structures with PBEsol, and then, with r²SCAN+rVV10, the best at each charge that the defect held. A relaxation stops, often at its first step in the second functional, once it is predicted to gain under 4 meV more in the first or 8 meV in the second, and that gain is counted. One that runs out of steps may have up to 50 meV left. The size correction (after Kumagai and Oba) uses a static permittivity of 12.6 to 13.7 by axis, from our DFT code's perturbation theory with r²SCAN. That functional gives this crystal a direct gap of only 0.48 eV, so the permittivity is a rough one, from a coarse k-mesh that avoids the points of high symmetry. Of two sites it is on the one that is lowest at a charge of +1, by 0.01 eV in PBEsol. Its other charges were started only there, and on another site its levels may differ.", "VASP then ran HSE06 on two of the defect's structures and on the perfect cell, with the atoms held. Those are the states that were stable in r²SCAN or might become so, and the hybrid hasn't tested any other charge. The valence-band top is the perfect cell's highest level, moved by r²SCAN's step from its k-point to the true top, and the gap of 0.9 eV is HSE06's by our DFT code. These values leave out spin–orbit coupling, which narrows the ground state's gap by 0.10 eV.", "As the Fermi level rises through the gap, the defect's charge goes from +1 to 0. (+1/0) is shallow: no deeper state of its electron was found, and a hydrogen-like model with a calculated band mass of 0.076 free-electron masses binds it by under 0.01 eV. No negative state was found to be stable in the gap.", "Counting from the valence-band top, the study from r²SCAN+rVV10's energies, in the same gap, has (+1/0) shallow, under 0.01 eV from the conduction-band bottom by a hydrogen-like model.", "At a charge of +1, it has 4 Se at 2.60 Å, where Cd had 4 Se at 2.64 Å.", "In HSE06 some of the charge is in a band at a charge of 0, so that state is left out.", "At a charge of −1 the extra electrons spread widely from each of the search's usual starting structures that settled in PBEsol, whose conduction band lies too low. So three distorted starting structures were relaxed again at a k-point where that band lies 0.66 eV higher. The lowest structure that kept those electrons localised was relaxed in r²SCAN+rVV10 at the usual k-point, and kept them there too.", "These further numbers aren't settled. A state at a charge of 0 isn't counted, since some of the charge is in a band. If it is counted, then by HSE06's own states, at +1 and 0, (+1/0) lies 0.82 eV inside the conduction band. The energy of so spread an electron depends on the cell. At its one k-point, the perfect crystal's lowest empty level lies 1.11 eV above the conduction-band bottom, and the electron gains up to 0.10 eV by exchange with itself.", "The remaining notes are on the crystal's structure and ground state.", "In r²SCAN+rVV10, a gap as narrow as this crystal's is often half the real one, or less."]}, "run_times": {"this_property": ["Our DFT code, r²SCAN single point, 2 runs (12 atoms): 16 s (3×3×3 k-mesh) and 46 s (5×5×5 k-mesh) on 4 vCPUs (AMD EPYC).", "Our DFT code, r²SCAN single point with band energies (12 atoms, 84 k-points, bands at 136 k-points): 34 s on 16 vCPUs (AMD EPYC).", "Our DFT code, r²SCAN single point with band energies, 2 runs (12 atoms): 28 s (63 k-points, bands at 4 k-points) and 34 s (84 k-points, bands at 5 k-points) on 4 vCPUs (AMD EPYC).", "Our DFT code, HSE06 single point (12 atoms, 60 k-points): 2.1 min on 32 vCPUs (AMD EPYC).", "Our DFT code, r²SCAN DFPT permittivity and Born charges with their ground state (12 atoms, 3×3×3 k-mesh): 4.6 min on 16 vCPUs (AMD EPYC).", "Our DFT code, r²SCAN DFPT Γ-point phonons with their ground state (12 atoms, 3×3×3 k-mesh): 34 min on 16 vCPUs (AMD EPYC).", "pydefect, finite-size charge corrections, 10 runs: 1 to 3 s each on 4 vCPUs, summing to 19 s.", "Its runs, timed or not, include those on the perfect crystal, and the semilocal search for the defect's structures."]}}